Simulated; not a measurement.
{"formula": "HfPd9Zn2", "space_group": "P4/mmm", "property": "plasma frequency and Fermi velocity", "method": {"name": "r²SCAN", "program": "The DFT code and BoltzTraP2 26.3.1", "known_error": "In our tests on 28 metals, its plasma frequencies missed the measured ones by 13% in the median and were mostly too high, most of all in the magnets Fe and FeSn, at 1.7 and 2.6 times the measured."}, "notes": ["BoltzTraP2 interpolated the bands from 4908 irreducible k-points. The sums over the Fermi surface are at 300 K, without spin–orbit coupling. The plasma frequency is Drude's, unscreened. All electrons are taken to have one mean free path λ, which isn't calculated. Correlations that make electrons heavier are left out."], "structure": {"cell": {"a": 3.926, "c": 11.674}, "sites": [["Hf", "1a", 0, 0, 0], ["Pd", "1c", 0.5, 0.5, 0], ["Pd", "2e", 0, 0.5, 0.5], ["Pd", "2h", 0.5, 0.5, 0.334], ["Pd", "4i", 0, 0.5, 0.1707], ["Zn", "2g", 0, 0, 0.3406]], "relaxed_in": "r²SCAN", "starting_structure": "a calculated one from the Alexandria database"}, "values": {"plasma_frequency_eV": 4.35, "rms_fermi_velocity_1e5_m_per_s": 3.58, "resistivity_times_mean_free_path_1e-16_ohm_m2": 11.3, "lowest_plasma_frequency_eV": 3.33, "highest_plasma_frequency_eV": 4.78, "resistivity_times_mean_free_path_along_best_axis_1e-16_ohm_m2": 9.9, "resistivity_times_mean_free_path_along_worst_axis_1e-16_ohm_m2": 16.1}, "ground_state": {"method": "r²SCAN", "program": "dft", "energy_above_hull_meV_per_atom": 44, "magnetic_order": "none"}, "notes_on_the_results": {"notes": ["The plasma frequency is 4.78 eV in the ab plane and 3.33 along c, with a root mean square of 4.35. On their own k-mesh, these sums have 0.84 states per eV and atom at the Fermi level.", "The resistivity times λ is 9.90 × 10⁻¹⁶ Ω m² in the ab plane and 16.1 along c, with a harmonic mean of 11.3."]}, "run_times": {"this_property": ["r²SCAN single point with band energies (12 atoms, 256 k-points, bands at 56 k-points): 49 s on 4 vCPUs (Intel Xeon).", "r²SCAN single point with band energies, 17 runs (12 atoms, 256 k-points): from 8 s (bands at 126 k-points) to 28 s (bands at 818 k-points) on 16 vCPUs (AMD EPYC), summing to 5.5 min.", "BoltzTraP2, band interpolation and Boltzmann transport, 5 runs (12 atoms, 10 bands): from 6 s (56 irreducible k-points) to 24 s (1,800 irreducible k-points) on 4 vCPUs (Intel Xeon), summing to 53 s.", "BoltzTraP2, band interpolation and Boltzmann transport (12 atoms, 10 bands, 4,908 irreducible k-points): 1.9 min on 32 vCPUs (Intel Xeon).", "Together these used 2.6 vCPU-hours."]}}